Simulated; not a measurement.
{"material": "amorphous SiO₂/largely crystalline HfO₂ with an oxide layer of Hg, at 10.9×10¹⁴ cations/cm²", "family": "thinner and thicker dipole layers between amorphous silica and largely crystalline hafnia", "design": {"dopant": "Hg", "codopant": null, "share": 50, "cations": 12}, "added_cations_1e14_per_cm2": {"Hg": 10.88}, "method": "Learned potentials made this structure. NEP89 quenched the two films, and PET-MAD relaxed them, and then, with every mass set to 25 u, melted the middle of the stack at 5000 K, held it at 3200 K for 4.5 ps, cooled it to 1400 K in 9 ps and then to 100 K, and relaxed it. r²SCAN at 500 eV (PAW, Γ point, dipole correction) then relaxed it for up to 12 steps, towards 0.12 eV/Å. Atoms tagged 0 stayed where the potentials put them, and those tagged 2 moved as one body. The undoped stacks' and crystalline oxides' values were calculated beforehand in the DFT code, with the same PAW files. A threshold shift is the vacuum step of a blank, which is the same stack with a layer of HfO₂, less this stack's. The blank's layer has as many cations as this one. What HSE06 adds to the blank is taken from a blank with eight. No cell was tested for whether bonds still join the silica to the hafnia.", "check_against_measurements": "At this dose the method failed its check. With La, Al and Y, mean shifts from the blank were 0.37 V off, where predicting no shift gives 0.29, though the three came out in the measured order. From the stack with no layer, which wasn't the check's zero, they were 0.20 V off. The measured values were interpolated or scaled from other doses, and the other elements and quantities are unchecked at this one. No measured shift was compared for Hg.", "limits": "There is no silicon channel, gate metal or fixed charge, and the layer was put at the interface by hand. The potentials have no explicit long-range electrostatics. PET-MAD's energies favour large dipoles more than r²SCAN's do, so it probably exaggerates differences between layers. The slab's free faces can set its gap. The melt's height is fixed by an assumed volume for each oxide, which the added thickness mostly repeats.", "note": "This is one small glass. Its step scatters from glass to glass by 0.6 to 1.2 V, depending on the layer, so only the mean of many is a prediction. A state's shares are as the DFT code divides it among the atoms, and another division would give other shares.", "zero_of_the_shifts": "The blank only adds HfO₂ to HfO₂, which should shift nothing, yet its vacuum step lies 0.41 ± 0.05 V from that of the stack with no layer, for an unknown cause. So the zero of these shifts is unsure by about that much, and those from the blank were mostly more negative than the measured ones.", "r2SCAN": {"vacuum_step_hafnia_less_silica_eV": 0.147, "slab_gap_eV": 1.458, "highest_filled_state_shares": {"O": 0.95, "Si": 0.0, "Hf": 0.05, "Hg": 0.0}, "lowest_empty_state_shares": {"O": 0.51, "Si": 0.02, "Hf": 0.01, "Hg": 0.47}, "threshold_shift_V": -0.891, "largest_force_left_eV_per_angstrom": 1.089, "dopants": {"Hg": {"effective_coordination_number": 2.24, "oxygen_bond_angstrom": 2.089, "share_of_its_oxygens_on_Si": 0.53, "share_of_its_oxygens_on_Hf": 0.37}}, "Si_O_Si_bridges": 42, "oxygens_on_one_Si": 12, "O_O_bonds": 1}, "structure_from_the_learned_potentials": {"cell_angstrom": [10.5, 10.5, 30.0], "elements": "O O O Si O Si O Si O O O Si Si O Si O Si O O Si O O O Si Si O O O Si Si O Si O Si O Si O Si O Si O O Si O Si O O O O Si O O O O O O O O O O Si O Si O Si O O O O O Si O Hf Hf O Hf O O O O O O Hf O Hf Hf O Hf O Hf O O O O O Hf Hf Hf O O Hf O Hf O O O O Hf Hf O O O Hf O O O Hf O O Hf O O O Hf O O O O O O Hf O Hf O O O Hf O O Hf O O Hf O Hg O O Hg Hg Hg O O Hg Hg Hg O O O Hg Hg O O Hg O O O Hg Hg", "tags": "111010011010001111101001000000111001010101100100101101010011110010001110222112122122121111221112111212121121212122121122212221212111212212121221111111111111111111111111", "positions_angstrom": [[2.859, 7.719, 11.583], [4.387, 0.871, 9.742], [7.777, 9.867, 11.243], [3.048, 6.274, 8.379], [5.792, 5.878, 9.757], [3.704, 4.766, 5.914], [3.866, 1.414, 7.424], [4.995, 9.169, 17.298], [7.298, 7.323, 11.976], [5.513, 8.206, 5.299], [6.583, 4.521, 11.932], [8.765, 9.824, 6.232], [5.03, 0.634, 8.241], [2.208, 0.648, 5.475], [1.863, 9.014, 11.604], [5.586, 0.174, 17.354], [5.644, 7.254, 8.934], [2.648, 5.53, 15.249], [8.502, 1.435, 9.752], [8.962, 6.721, 6.423], [2.545, 5.791, 9.829], [8.94, 5.704, 7.702], [10.147, 10.12, 5.387], [2.782, 6.108, 11.411], [7.987, 1.631, 8.218], [7.657, 6.452, 5.452], [0.04, 3.918, 8.86], [5.44, 9.821, 7.349], [5.764, 9.775, 5.742], [8.961, 4.293, 8.499], [5.594, 9.189, 12.524], [6.674, 8.703, 11.427], [0.702, 1.357, 9.029], [3.611, 1.467, 5.824], [2.461, 5.691, 5.311], [5.378, 4.826, 10.893], [8.666, 0.412, 7.421], [9.979, 2.224, 12.3], [1.766, 6.825, 7.558], [0.821, 10.242, 9.034], [6.324, 6.992, 7.496], [8.194, 4.366, 9.913], [3.85, 2.354, 10.348], [6.371, 1.542, 8.291], [6.106, 6.777, 5.891], [2.389, 10.03, 12.77], [8.414, 3.063, 7.569], [5.112, 5.533, 5.488], [1.926, 9.723, 10.115], [1.471, 6.856, 5.948], [6.164, 8.455, 9.877], [9.886, 9.709, 9.6], [4.819, 0.511, 5.147], [3.648, 2.148, 11.953], [8.879, 8.308, 6.828], [5.009, 3.459, 10.117], [3.632, 4.993, 7.534], [3.628, 3.132, 5.501], [0.35, 8.622, 11.971], [0.466, 2.936, 11.236], [9.019, 0.135, 10.613], [4.206, 5.432, 11.828], [1.202, 9.896, 5.894], [1.726, 8.403, 5.414], [8.109, 4.199, 11.521], [1.096, 9.805, 7.498], [4.09, 7.516, 8.577], [7.354, 10.024, 5.415], [9.152, 5.106, 12.342], [2.527, 2.977, 9.663], [0.92, 2.819, 9.676], [10.402, 6.494, 5.681], [4.103, 9.361, 24.419], [9.36, 9.356, 24.431], [5.25, 0.608, 24.853], [3.055, 9.281, 20.669], [1.688, 4.114, 21.097], [0.324, 2.356, 23.034], [9.508, 0.625, 21.006], [5.575, 5.86, 23.034], [5.246, 4.111, 24.848], [4.231, 7.612, 20.962], [4.099, 5.857, 24.418], [8.106, 2.356, 22.848], [5.762, 0.711, 19.397], [1.441, 0.608, 23.316], [7.025, 2.353, 19.166], [0.354, 7.636, 19.45], [1.66, 9.325, 19.249], [8.378, 5.83, 20.741], [0.326, 9.358, 23.036], [8.101, 5.86, 22.847], [1.716, 0.598, 21.167], [6.947, 4.086, 21.161], [4.528, 2.405, 19.172], [1.436, 7.607, 23.312], [5.661, 4.133, 19.502], [3.11, 2.34, 20.666], [6.841, 9.364, 19.427], [2.81, 0.613, 24.792], [0.443, 0.574, 19.515], [0.003, 7.602, 24.846], [3.058, 5.858, 20.673], [5.245, 7.608, 24.85], [1.719, 5.941, 19.165], [4.494, 5.844, 19.146], [8.064, 0.608, 24.81], [5.745, 7.498, 19.57], [4.1, 2.357, 24.421], [4.22, 0.473, 20.716], [2.849, 5.854, 22.829], [9.643, 9.433, 19.16], [1.437, 4.106, 23.314], [2.854, 9.369, 22.831], [1.695, 0.582, 16.401], [5.581, 9.361, 23.039], [8.386, 2.352, 20.711], [6.127, 7.908, 17.353], [2.806, 4.109, 24.787], [9.358, 2.354, 24.431], [0.321, 5.855, 23.031], [9.46, 7.634, 20.937], [8.06, 7.609, 24.804], [6.691, 4.109, 23.33], [0.003, 4.105, 24.848], [6.96, 0.697, 21.177], [2.853, 2.356, 22.83], [1.757, 2.308, 19.181], [2.807, 7.61, 24.782], [9.765, 2.318, 19.116], [8.333, 9.399, 20.753], [9.488, 4.072, 20.944], [9.355, 5.854, 24.43], [6.964, 7.553, 21.23], [8.06, 4.107, 24.804], [8.11, 9.366, 22.848], [0.412, 4.138, 19.404], [0.007, 0.605, 24.851], [1.677, 7.596, 21.17], [6.695, 0.609, 23.333], [5.752, 4.144, 17.316], [5.58, 2.358, 23.04], [6.69, 7.609, 23.331], [0.532, 4.238, 17.228], [4.2, 4.921, 16.361], [1.626, 5.476, 12.312], [0.491, 0.244, 17.173], [10.065, 6.836, 11.941], [1.992, 3.893, 13.746], [9.175, 1.217, 16.566], [4.2, 4.117, 20.957], [8.105, 5.645, 15.489], [8.226, 7.639, 17.206], [7.124, 2.738, 16.634], [1.125, 6.41, 16.37], [9.732, 5.835, 19.202], [10.48, 2.611, 13.831], [3.961, 8.698, 16.156], [4.724, 0.469, 12.338], [3.082, 9.373, 14.533], [8.435, 2.737, 12.148], [7.018, 5.867, 19.251], [7.477, 6.603, 13.836], [4.342, 8.976, 18.816], [9.916, 0.672, 11.873], [10.31, 7.674, 17.288], [9.304, 4.116, 14.81], [1.551, 2.608, 16.645]]}, "structure_after_r2SCAN": {"cell_angstrom": [10.5, 10.5, 30.0], "elements": "O O O Si O Si O Si O O O Si Si O Si O Si O O Si O O O Si Si O O O Si Si O Si O Si O Si O Si O Si O O Si O Si O O O O Si O O O O O O O O O O Si O Si O Si O O O O O Si O Hf Hf O Hf O O O O O O Hf O Hf Hf O Hf O Hf O O O O O Hf Hf Hf O O Hf O Hf O O O O Hf Hf O O O Hf O O O Hf O O Hf O O O Hf O O O O O O Hf O Hf O O O Hf O O Hf O O Hf O Hg O O Hg Hg Hg O O Hg Hg Hg O O O Hg Hg O O Hg O O O Hg Hg", "tags": "111010011010001111101001000000111001010101100100101101010011110010001110222112122122121111221112111212121121212122121122212221212111212212121221111111111111111111111111", "positions_angstrom": [[2.916, 7.692, 11.46], [4.387, 0.846, 9.741], [7.802, 9.78, 11.267], [3.048, 6.274, 8.379], [5.816, 5.831, 9.72], [3.704, 4.766, 5.914], [3.866, 1.414, 7.424], [5.177, 8.164, 16.746], [7.24, 7.275, 12.1], [5.513, 8.206, 5.299], [6.594, 4.434, 11.903], [8.765, 9.824, 6.232], [5.03, 0.634, 8.241], [2.208, 0.648, 5.475], [1.909, 8.981, 11.532], [5.77, -0.832, 16.768], [5.644, 7.227, 8.941], [3.219, 4.834, 14.738], [8.469, 1.382, 9.753], [8.962, 6.721, 6.423], [2.539, 5.742, 9.806], [8.94, 5.704, 7.702], [10.147, 10.12, 5.387], [2.798, 6.073, 11.384], [7.987, 1.631, 8.218], [7.657, 6.452, 5.452], [0.04, 3.918, 8.86], [5.44, 9.821, 7.349], [5.764, 9.775, 5.742], [8.961, 4.293, 8.499], [5.575, 9.206, 12.506], [6.681, 8.639, 11.471], [0.658, 1.348, 8.983], [3.611, 1.467, 5.824], [2.461, 5.691, 5.311], [5.404, 4.785, 10.862], [8.666, 0.412, 7.421], [10.005, 2.137, 12.285], [1.766, 6.825, 7.558], [0.796, 10.236, 9.019], [6.324, 6.992, 7.496], [8.195, 4.325, 9.909], [3.844, 2.333, 10.305], [6.371, 1.542, 8.291], [6.106, 6.777, 5.891], [2.499, 9.918, 12.728], [8.414, 3.063, 7.569], [5.112, 5.533, 5.488], [1.928, 9.749, 10.078], [1.471, 6.856, 5.948], [6.18, 8.396, 9.912], [9.873, 9.662, 9.561], [4.819, 0.511, 5.147], [3.614, 2.143, 11.915], [8.879, 8.308, 6.828], [5.011, 3.422, 10.083], [3.632, 4.993, 7.534], [3.628, 3.132, 5.501], [0.416, 8.546, 11.919], [0.464, 2.887, 11.191], [9.001, 0.071, 10.588], [4.231, 5.402, 11.776], [1.202, 9.896, 5.894], [1.726, 8.403, 5.414], [8.143, 4.134, 11.524], [1.096, 9.805, 7.498], [4.09, 7.516, 8.577], [7.354, 10.024, 5.415], [9.175, 5.066, 12.313], [2.52, 2.938, 9.616], [0.911, 2.797, 9.637], [10.402, 6.494, 5.681], [4.323, 8.262, 23.828], [9.58, 8.257, 23.84], [5.47, -0.491, 24.262], [3.26, 8.209, 20.102], [1.911, 3.015, 20.524], [0.544, 1.257, 22.444], [9.721, -0.484, 20.365], [5.795, 4.761, 22.443], [5.466, 3.012, 24.257], [4.447, 6.522, 20.343], [4.319, 4.758, 23.828], [8.326, 1.257, 22.257], [5.938, -0.382, 18.861], [1.661, -0.491, 22.726], [7.226, 1.242, 18.582], [0.602, 6.519, 18.893], [1.843, 8.243, 18.694], [8.571, 4.752, 20.149], [0.547, 8.259, 22.445], [8.321, 4.761, 22.256], [1.924, -0.475, 20.558], [7.175, 2.989, 20.55], [4.721, 1.304, 18.597], [1.656, 6.508, 22.722], [5.883, 3.025, 18.91], [3.31, 1.256, 20.086], [7.056, 8.282, 18.829], [3.03, -0.486, 24.201], [0.654, -0.499, 18.911], [0.223, 6.503, 24.255], [3.29, 4.764, 20.09], [5.466, 6.509, 24.259], [1.926, 4.825, 18.605], [4.7, 4.743, 18.513], [8.284, -0.491, 24.219], [5.944, 6.41, 18.958], [4.32, 1.258, 23.83], [4.429, -0.601, 20.195], [3.069, 4.756, 22.239], [9.79, 8.314, 18.499], [1.657, 3.007, 22.723], [3.075, 8.27, 22.24], [1.838, -0.424, 15.87], [5.801, 8.262, 22.448], [8.59, 1.263, 20.116], [6.3, 6.934, 16.786], [3.026, 3.01, 24.196], [9.578, 1.255, 23.84], [0.541, 4.756, 22.44], [9.68, 6.548, 20.342], [8.281, 6.51, 24.213], [6.911, 3.01, 22.739], [0.223, 3.006, 24.258], [7.18, -0.406, 20.586], [3.073, 1.257, 22.239], [1.939, 1.243, 18.588], [3.027, 6.511, 24.191], [9.959, 1.269, 18.502], [8.53, 8.3, 20.174], [9.711, 2.994, 20.378], [9.575, 4.755, 23.839], [7.176, 6.467, 20.615], [8.28, 3.008, 24.213], [8.33, 8.267, 22.258], [0.62, 3.046, 18.899], [0.227, -0.494, 24.26], [1.909, 6.495, 20.578], [6.915, -0.49, 22.743], [6.053, 2.93, 16.736], [5.8, 1.259, 22.449], [6.91, 6.51, 22.74], [0.75, 3.311, 16.608], [4.663, 3.957, 15.798], [1.666, 5.5, 12.338], [0.709, -0.86, 16.645], [10.062, 6.789, 11.906], [1.999, 3.559, 13.36], [9.325, -0.092, 15.91], [4.426, 3.032, 20.362], [7.921, 5.028, 15.365], [8.532, 6.94, 16.856], [7.237, 1.362, 16.015], [1.76, 5.746, 15.837], [9.913, 4.74, 18.583], [10.638, 2.412, 13.734], [4.133, 7.678, 15.607], [4.716, 0.488, 12.347], [3.318, 8.767, 14.2], [8.469, 2.675, 12.142], [7.217, 4.794, 18.65], [7.425, 6.26, 13.841], [4.54, 8.008, 18.269], [9.94, 0.598, 11.806], [10.726, 6.653, 16.75], [9.525, 3.865, 15.556], [1.601, 1.57, 16.041]]}, "run_times": ["melt and quench of 2 cells with the learned potential PET-MAD, 64 runs (168 atoms): 2,185 to 7,542 s each on 4 vCPUs (AMD EPYC, Intel Xeon).", "r²SCAN relaxation, 117 runs (168 atoms): 182 to 1,627 s each on 16 vCPUs (AMD EPYC, Intel Xeon).", "HSE06 single point, 3 runs (168 atoms): 560 to 1,955 s each on 16 vCPUs (AMD EPYC, Intel Xeon)."]}